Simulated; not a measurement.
{"property": "how strain changes a point defect's energies", "host": "fluorite-type CoSi2", "formula": "CoSi2", "defect": "Nb on a site of Co", "symbol": "Nb_Co", "method": "Plane-wave PAW DFT, in a supercell of 96 sites with 6×6×6 k-points, Methfessel–Paxton smearing of 0.2 eV and the defect's own symmetry, at 0 K and without vibrations, dispersion or spin–orbit coupling. It started on that site and was rattled and relaxed, and no other site was searched. PBEsol relaxed the atoms to 0.005 eV/Å without strain, and to 0.01 at each strain of the series. r²SCAN and RPBE each moved the atoms again, without strain. Each method has its own lattice and elastic constants, and its cutoff's middle is 390 eV in PBEsol, 570 eV in r²SCAN and 390 eV in RPBE. Each relaxed cell was searched for lower electronic states of that symmetry. A strained one starts from the unstrained structure and magnetic order, so another form may come lower under strain. Dipoles come from the stress less the perfect supercell's, averaged over the defect's own symmetry.", "known_error": "On about 4×4×4 k-points the main method (PBEsol, or RPBE in Fe, Co and Ni) missed 63 measured volumes of solutes and vacancies in elemental metals by just over 25% of their mean size on average, with every clear sign right, which narrowly fails a mark that was set beforehand. It was worst in iron and for both vacancies that were checked, whose contractions came out about twice the measured ones. No compound was checked. The series' departures from straight lines depend on the k-mesh, and are unsure.", "definitions": "Strain and stress are positive in tension. The conventional cell's a lies along x and its b in the plane of x and y, and tensors are listed as xx, yy, zz, yz, xz and xy. The elastic dipole is minus the formation energy's slope in the strain, with the atoms' chemical potentials fixed. The relaxation volume is that energy's slope in the pressure, where 1 Å³ is 6.24 meV/GPa. It's the crystal's change of volume at a fixed number of sites. An atom's listed neighbours are only its nearest, and may leave out bonds that are over about a tenth longer. Under biaxial strain the crystal is a film on the named plane with a free face, and under uniaxial stress a bar along the named direction with free sides, both by linear elasticity. Slopes are for the printed orientation under each equivalent plane or direction. The series takes at each sign the one that lowers the energy most, as if the defect could turn.", "notes": [], "host_crystal": {"space_group": "Fm-3m", "a_b_c_Å": {"PBEsol": [5.312, 5.312, 5.312], "r²SCAN": [5.315, 5.315, 5.315], "RPBE": [5.391, 5.391, 5.391]}, "volume_per_atom_Å3": {"PBEsol": 12.49, "r²SCAN": 12.51, "RPBE": 13.05}, "bulk_modulus_GPa": {"PBEsol": 194, "r²SCAN": 197, "RPBE": 171}, "elastic_constants_in_PBEsol_GPa": {"C11": 263, "C12": 160, "C44": 96}}, "structure_in_PBEsol": {"point_group_within_0.04_Å": "4mm", "in_words": "One Nb has 4 Si at 2.41 Å, and lies 0.89 Å from a site of Co, which in the perfect crystal has 8 neighbours at a mean 2.30 Å. The host's other largest moves are Si by 0.48 Å, Si by 0.48 Å, Si by 0.48 Å and Si by 0.48 Å.", "nearest_atoms_Å": ["Nb 0.00 0.00 0.00", "Si 1.66 0.55 1.66", "Si 1.66 0.55 -1.66", "Si -1.66 0.55 -1.66", "Si -1.66 0.55 1.66"]}, "Bader_charges_and_volumes_in_PBEsol": "Nb +0.51 e and 15.1 Å³; the perfect host's Co -1.17 e and 13.5 Å³; the perfect host's Si +0.58 e and 12.0 Å³", "elastic_dipole_eV": {"PBEsol": [20.8, 3.3, 20.8, 0.0, 0.0, 0.0], "r²SCAN": [21.9, 4.3, 21.9, 0.0, 0.0, 0.0], "RPBE": [19.3, 3.7, 19.3, 0.0, 0.0, 0.0]}, "relaxation_volume_Å3": {"PBEsol": 12.4, "r²SCAN": 13.0, "RPBE": 13.2}, "slopes_of_the_formation_energy": {"meV_per_%_of_biaxial_strain": {"(0 0 1), (1 0 0)": {"PBEsol": 13, "r²SCAN": 2, "RPBE": 12}, "(0 1 0)": {"PBEsol": -376, "r²SCAN": -387, "RPBE": -340}}, "meV_per_%_of_strain_under_uniaxial_stress": {"[1 0 0], [0 0 1]": {"PBEsol": -117, "r²SCAN": -121, "RPBE": -104}, "[0 1 0]": {"PBEsol": 125, "r²SCAN": 122, "RPBE": 112}}}, "agreement_of_the_methods": "Each of the defect's volumes and slopes has 3 methods. Of the 5 that aren't close to zero, they agree on every sign, and their range is a median 12% of the largest size.", "series_in_PBEsol": {"hydrostatic_pressure": {"volume_change_%": [-1.5, 0.0, 1.5], "pressure_GPa": [3.02, 0.0, -2.81], "defect": {"change_in_formation_energy_meV": [228, 0, -222], "mean_distance_from_Nb_to_its_4_nearest_Si_Å": [2.396, 2.408, 2.419]}}, "biaxial_strain_on_(0 0 1)_unless_another_is_named": {"strain_%": [-2.0, -1.0, 0.0, 1.0, 2.0], "stress_GPa": [-4.57, -2.27, 0.0, 2.28, 4.63], "volume_change_per_unit_strain": 0.78, "defect": {"plane": ["(0 0 1)", "(0 0 1)", null, "(0 1 0)", "(0 1 0)"], "change_in_formation_energy_meV": [-25, -13, 0, -370, -726], "mean_distance_from_Nb_to_its_4_nearest_Si_Å": [2.401, 2.404, 2.408, 2.418, 2.43]}}, "uniaxial_stress_along_[1 0 0]_unless_another_is_named": {"strain_%": [-1.0, 0.0, 1.0], "stress_GPa": [-1.47, 0.0, 1.36], "volume_change_per_unit_strain": 0.24, "defect": {"direction": ["[0 1 0]", null, "[1 0 0]"], "change_in_formation_energy_meV": [-127, 0, -115], "mean_distance_from_Nb_to_its_4_nearest_Si_Å": [2.408, 2.408, 2.411]}}}, "run_times": ["PBEsol relaxation, in the DFT code (96 atoms): 59 s on 16 vCPUs (Intel Xeon).", "PBEsol relaxation and search for lower states of the perfect supercell, in the DFT code (96 atoms): 55 s on 16 vCPUs (AMD EPYC).", "PBEsol relaxation and search for lower states, in the DFT code (96 atoms): 372 s on 16 vCPUs (Intel Xeon).", "PBEsol relaxations and searches for lower states under strain of the perfect supercell, in the DFT code, 5 runs (96 atoms): 101 to 382 s each on 16 vCPUs (AMD EPYC).", "PBEsol relaxations and searches for lower states under strain, in the DFT code, 3 runs (96 atoms): 660 to 3,526 s each on 16 vCPUs (AMD EPYC, Intel Xeon).", "r²SCAN relaxation and search for lower states of the perfect supercell, in the DFT code (96 atoms): 144 s on 16 vCPUs (AMD EPYC).", "r²SCAN relaxation and search for lower states, in the DFT code (96 atoms): 920 s on 16 vCPUs (AMD EPYC).", "RPBE relaxation and search for lower states of the perfect supercell, in the DFT code (96 atoms): 84 s on 16 vCPUs (AMD EPYC).", "RPBE relaxation and search for lower states, in the DFT code (96 atoms): 497 s on 16 vCPUs (Intel Xeon)."]}